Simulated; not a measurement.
{"formula": "Sc3Ag2Zn4", "space_group": "C2/m", "property": "plasma frequency and Fermi velocity", "method": {"name": "r²SCAN", "program": "The DFT code and BoltzTraP2 26.3.1", "known_error": "In our tests on 28 metals, its plasma frequencies missed the measured ones by 13% in the median and were mostly too high, most of all in the magnets Fe and FeSn, at 1.7 and 2.6 times the measured."}, "notes": ["BoltzTraP2 interpolated the bands from 2664 irreducible k-points. The sums over the Fermi surface are at 300 K, without spin–orbit coupling. The plasma frequency is Drude's, unscreened. All electrons are taken to have one mean free path λ, which isn't calculated. Correlations that make electrons heavier are left out."], "values": {"plasma_frequency_eV": 4.41, "rms_fermi_velocity_1e5_m_per_s": 5.0, "resistivity_times_mean_free_path_1e-16_ohm_m2": 13.5, "lowest_plasma_frequency_eV": 3.54, "highest_plasma_frequency_eV": 5.45, "resistivity_times_mean_free_path_along_best_axis_1e-16_ohm_m2": 9.36, "resistivity_times_mean_free_path_along_worst_axis_1e-16_ohm_m2": 19.3}, "structure": {"cell": {"a": 9.915, "b": 4.431, "c": 8.306, "beta": 118.7}, "sites": [["Sc", "2a", 0, 0, 0], ["Sc", "4i", 0.332, 0, 0.3346], ["Ag", "4i", 0.3914, 0, 0.7264], ["Zn", "4i", 0.0516, 0, 0.3904], ["Zn", "4i", 0.2761, 0, 0.949]], "relaxed_in": "r²SCAN", "starting_structure": "a calculated one from the Alexandria database"}, "ground_state": {"method": "r²SCAN", "program": "dft", "energy_above_hull_meV_per_atom": 47, "magnetic_order": "none"}, "notes_on_the_results": {"notes": ["The plasma frequency is 5.45 eV at 18° from the normal to the bc plane, 4.00 along b and 3.54 at 18° from c, with a root mean square of 4.41. On their own k-mesh, these sums have 0.53 states per eV and atom at the Fermi level.", "The resistivity times λ is 9.36 × 10⁻¹⁶ Ω m² at 19° from the normal to the bc plane, 15.8 along b and 19.3 at 19° from c, with a harmonic mean of 13.5."]}, "run_times": {"this_property": ["r²SCAN single point with band energies, 8 runs (9 atoms, 288 k-points): from 8 s (bands at 134 k-points) to 26 s (bands at 1,332 k-points) on 16 vCPUs, summing to 2.1 min.", "BoltzTraP2, band interpolation and Boltzmann transport, 4 runs (9 atoms, 7 bands): from 5 s (134 irreducible k-points) to 52 s (2,664 irreducible k-points) on 4 vCPUs (AMD EPYC), summing to 75 s.", "Together these used 39 vCPU-minutes."]}}